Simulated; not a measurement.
{"formula": "Rb2Zn2F7", "space_group": "Cmmm", "property": "plasma frequency and Fermi velocity", "method": {"name": "r²SCAN", "program": "The DFT code and BoltzTraP2 26.3.1", "known_error": "In our tests on 28 metals, its plasma frequencies missed the measured ones by 13% in the median and were mostly too high, most of all in the magnets Fe and FeSn, at 1.7 and 2.6 times the measured."}, "notes": ["BoltzTraP2 interpolated the bands from 285 irreducible k-points. The sums over the Fermi surface are at 300 K, without spin–orbit coupling. The plasma frequency is Drude's, unscreened. All electrons are taken to have one mean free path λ, which isn't calculated. Correlations that make electrons heavier are left out.", "These are the figures of the magnetic order that is given, and can change much with that order.", "The remaining notes are on the crystal's structure and ground state.", "Without a U, r²SCAN can turn an insulating oxide or halide with moments into a metal.", "r²SCAN can give a metal moments that are too large, or that the real one lacks, and can choose the wrong order."], "caution": "Some of these results are doubtful; see the notes after them.", "values": {"plasma_frequency_eV": 1.3, "rms_fermi_velocity_1e5_m_per_s": 3.12, "resistivity_times_mean_free_path_1e-16_ohm_m2": 90.8, "lowest_plasma_frequency_eV": 0.14, "highest_plasma_frequency_eV": 2.24, "resistivity_times_mean_free_path_along_best_axis_1e-16_ohm_m2": 30.6, "resistivity_times_mean_free_path_along_worst_axis_1e-16_ohm_m2": null}, "structure": {"cell": {"a": 7.583, "b": 12.432, "c": 3.791}, "sites": [["Rb", "4i", 0, 0.2688, 0], ["Zn", "4h", 0.2409, 0, 0.5], ["F", "2c", 0.5, 0, 0.5], ["F", "4g", 0.1948, 0, 0], ["F", "8q", 0.2149, 0.1482, 0.5]], "relaxed_in": "r²SCAN", "starting_structure": "a calculated one from the Alexandria database"}, "ground_state": {"method": "r²SCAN", "program": "dft", "energy_above_hull_meV_per_atom": 68, "magnetic_order": "antiferromagnetic"}, "notes_on_the_results": {"notes": ["The plasma frequency is 2.24 eV along c, 0.17 along a and 0.14 along b, with a root mean square of 1.30. On their own k-mesh, these sums have 0.11 states per eV and atom at the Fermi level.", "The resistivity times λ is 30.6 × 10⁻¹⁶ Ω m² along c, 5100 along a and 7100 along b, with a harmonic mean of 90.8. A product of over 999 isn't given as a value, since it is only rough, and the k-mesh's noise can make it far too low.", "A plasma frequency under 0.2 eV may be mostly the k-mesh's noise.", "Its free electrons move almost only along one direction. Such a metal often opens a gap by a Peierls distortion, which needs a larger cell or less symmetry than the relaxation allows."]}, "run_times": {"this_property": ["r²SCAN single point with band energies, 5 runs (22 atoms, 240 k-points, spin-polarised): from 43 s (bands at 120 k-points) to 75 s (bands at 320 k-points) on 16 vCPUs (Intel Xeon), summing to 4.5 min.", "BoltzTraP2, band interpolation and Boltzmann transport, 3 runs (22 atoms, 8 bands): from 2 s (120 irreducible k-points) to 3 s (285 irreducible k-points) on 4 vCPUs (AMD EPYC), summing to 8 s.", "Together these used 73 vCPU-minutes."]}}